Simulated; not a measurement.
{"formula": "CoTiO3", "space_group": "R-3", "property": "lattice thermal conductivity", "of": {"temperature_K": 300}, "method": {"name": "the phonons' Boltzmann equation with three-phonon, four-phonon and isotope scattering but none by spins, and wave-like tunnelling between branches, on forces from r²SCAN+U", "program": "The DFT code, phono3py 4.13 and FourPhonon 1.3, with our own scripts for the force constants", "known_error": "In our test of r²SCAN near 300 K on 44 crystals that are bonded in three dimensions, it lay typically 13% above single crystals' measured values and 50% above polycrystals', and one in ten was off by a factor of 2. None of those was a metal or a magnet, or held hydrogen."}, "notes": ["The crystal is taken as perfectly ordered, and any mixing of its elements on one kind of site, as in a solid solution, would usually lower the conductivity, and greatly if their masses differ widely.", "The conductivity is a mean over directions, for the perfect lattice as it is at 0 K, whether or not that survives to this temperature.", "The force constants were fitted to the forces in 70 randomly displaced supercells, with Born charges found by perturbation theory with PBEsol+U, on the crystal as relaxed in that, with a U of 3.32 eV on Co.", "The forces are those of the antiferromagnetic state that was calculated, at 0 K. Heat that the spins carry is left out, and so is their scattering of phonons. That scattering would lower the lattice's part, above all where the spins are disordered. In our test at 300 K, MnF₂, MnO and MnTe, and NiO and Fe₂O₃ with a U, came out at 0.7 to 1.4 times their measured conductivities, but Cr₂O₃ at 3.4 times.", "The strongest bonds set the cubic forces' share, which says little of a loosely held atom.", "The carriers' medians are weighted by the heat that each mode carries, and that of the free path needn't be the product of the other two. These medians follow whichever modes still carry the heat, so more scattering can raise them.", "Branches are counted from the lowest at each wavevector.", "The phonons' mesh has 1,089 wavevectors, and a listed mode's share of the heat is that of all its equivalent wavevectors together. The modes nearest Γ also stand for the longer waves that the mesh misses, so their shares, and those of the lowest frequencies, depend on the mesh.", "Tunnelling between branches is in the conductivity, and is left out of the shares of the heat and of the medians.", "The grains' walls are taken to scatter every phonon. The values by axis within one grain have the bulk crystal's tunnelling.", "The heat capacity and the diffusivity too are the vibrations' alone.", "Wavevectors q are in the reciprocal axes of the conventional cell.", "The remaining notes are on the crystal's structure and ground state.", "In our tests on oxides, the gap in r²SCAN with a U missed measured ones by 0.5 eV on average, and was about as often too wide as too narrow.", "r²SCAN+U can choose the wrong magnetic order, or give one to a crystal that really has none."], "values": {"conductivity_W_per_m_K": 10, "conductivity_by_axis_W_per_m_K": {"a": 10, "b": 10, "c": 9.8}, "isotopically_pure_conductivity_W_per_m_K": 10, "conductivity_in_100_nm_grains_W_per_m_K": 6.2, "conductivity_by_axis_within_one_100_nm_grain_W_per_m_K": {"a": 6.3, "b": 6.3, "c": 5.8}, "frequency_below_which_heat_is_carried_in_100_nm_grains_cm-1": {"50%": 107, "90%": 265}, "percent_of_heat_by_the_lowest_three_branches_in_100_nm_grains": 73, "lattice_thermal_diffusivity_mm2_per_s": 3.3, "isochoric_heat_capacity_MJ_per_m3_K": 3.05, "heat_carriers": {"median_free_path_nm": 54, "median_speed_km_per_s": 3.9, "median_lifetime_ps": 10, "percent_of_heat_capacity_that_carries_half_the_heat": 0.58}, "frequency_below_which_heat_is_carried_cm-1": {"50%": 78, "90%": 212}, "percent_of_heat_by_frequency_cm-1": {"0 to 50": 21, "50 to 100": 42, "100 to 150": 19, "150 to 200": 6, "200 to 250": 5, "250 to 300": 2, "over 300": 5}, "percent_of_heat_by_branch": {"1": 19, "2": 35, "3": 29, "4": 1, "5": 2, "6": 2, "7 to 30": 11}, "modes_that_carry_the_most_heat": [{"branch": 3, "at": "q = (1/11, 0, 0)", "equivalent_wavevectors": 6, "frequency_cm-1": 57, "speed_km_per_s": 8.2, "lifetime_ps": 37, "percent_of_heat": 9.1}, {"branch": 2, "at": "q = (1/11, 0, 1/3)", "equivalent_wavevectors": 6, "frequency_cm-1": 45, "speed_km_per_s": 4.2, "lifetime_ps": 75, "percent_of_heat": 5.0}, {"branch": 2, "at": "q = (1/11, 0, 0)", "equivalent_wavevectors": 6, "frequency_cm-1": 28, "speed_km_per_s": 4.1, "lifetime_ps": 74, "percent_of_heat": 4.7}, {"branch": 3, "at": "q = (0, 0, 1/3)", "equivalent_wavevectors": 2, "frequency_cm-1": 58, "speed_km_per_s": 7.1, "lifetime_ps": 49, "percent_of_heat": 4.2}, {"branch": 1, "at": "q = (0, 1/11, 1/3)", "equivalent_wavevectors": 6, "frequency_cm-1": 43, "speed_km_per_s": 4.2, "lifetime_ps": 46, "percent_of_heat": 3.0}, {"branch": 3, "at": "q = (1/11, 0, 1/3)", "equivalent_wavevectors": 6, "frequency_cm-1": 79, "speed_km_per_s": 7.3, "lifetime_ps": 12, "percent_of_heat": 2.3}, {"branch": 2, "at": "q = (0, 1/11, 1/3)", "equivalent_wavevectors": 6, "frequency_cm-1": 45, "speed_km_per_s": 4.2, "lifetime_ps": 34, "percent_of_heat": 2.3}, {"branch": 1, "at": "q = (1/11, 0, 0)", "equivalent_wavevectors": 6, "frequency_cm-1": 25, "speed_km_per_s": 3.6, "lifetime_ps": 38, "percent_of_heat": 1.9}], "heat_capacity_weighted_anharmonic_linewidth_percent_of_frequency": 2.2, "cubic_forces_at_classical_thermal_displacements_percent_of_harmonic": 15, "four_phonon_percent_of_heat_carrying_phonons_scattering": 5, "tunnelling_percent_of_conductivity": 5}, "structure": {"cell": {"a": 5.08, "c": 13.896}, "sites": [["Co", "6c", 0, 0, 0.1432], ["Ti", "6c", 0, 0, 0.3546], ["O", "18f", 0.0183, 0.3719, 0.9208]], "relaxed_in": "r²SCAN+U (U = 2.3 eV on Co and 1.4 eV on Ti)", "starting_structure": "a measured one from the Crystallography Open Database"}, "ground_state": {"method": "r²SCAN+U", "program": "dft", "energy_above_hull_meV_per_atom": 0, "magnetic_order": "antiferromagnetic"}, "notes_on_the_results": {"notes": ["The conductivity would be 5% higher without four-phonon scattering, and unchanged in the relaxation-time approximation.", "Our own correction for the longest sound waves, which phono3py's mesh samples poorly, gives 14% of the conductivity.", "Tunnelling isn't calculated again for the mean values without four-phonon scattering, with one isotope of each element and in grains, but is held at 0.49 W/(m K).", "By the fitted force constants, the lowest optical mode at Γ is 166 cm⁻¹, moving the atoms mostly along c, with 87% of its kinetic energy on Co and 12% on Ti; and the lowest mode of the waves that double the cell, at q = (0, 0, 3/2), is 116 cm⁻¹, moving the atoms mostly perpendicular to c, with 52% of its kinetic energy on Ti, 33% on O and 16% on Co.", "A separate calculation of its harmonic spectrum, by frozen waves, found no imaginary mode at its own wavevectors."]}, "run_times": {"this_property": ["Drawing of randomly displaced supercells: 2 s on 4 vCPUs (AMD EPYC).", "r²SCAN+U single point, 74 runs (spin-polarised): from 30 s (60 atoms, 6 k-points) to 2.1 min (100 atoms, 2×2×2 k-mesh) on 16 vCPUs (AMD EPYC), summing to 87 min.", "PBEsol+U single point, 4 runs (20 atoms, spin-polarised): from 8 s (32 k-points, light settings) to 11 s (49 k-points) on 4 vCPUs (AMD EPYC), summing to 38 s.", "PBEsol+U single point (20 atoms, 242 k-points, spin-polarised): 8 s on 16 vCPUs (AMD EPYC).", "PBEsol+U search for the lowest filling of the orbitals, 2 runs (20 atoms, 16 k-points, spin-polarised, light settings): 3 to 38 s each on 4 vCPUs (AMD EPYC).", "PBEsol+U relaxation (20 atoms, 49 k-points, spin-polarised, 6 steps): 11 s on 16 vCPUs (AMD EPYC).", "PBEsol+U single point with band energies, 2 runs (20 atoms, 242 k-points, spin-polarised): 16 s (bands at 29 k-points) and 17 s (bands at 48 k-points) on 16 vCPUs (AMD EPYC).", "PBEsol+U DFPT permittivity and Born charges with their ground state (20 atoms, 81 k-points, 200-point k-mesh for the field's response in a reduced basis, spin-polarised): 9.7 min on 16 vCPUs (Intel Xeon).", "phono3py and FourPhonon, phonon Boltzmann transport with three-phonon scattering and randomly sampled four-phonon processes, after a fit of force constants to given forces (10 atoms, 1,089 three-phonon q-points): 4.5 min on 16 vCPUs (AMD EPYC).", "Together these used 27 vCPU-hours."]}}